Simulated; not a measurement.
{"formula": "AgBiSCl2", "space_group": "Cmcm", "property": "infrared spectrum", "method": {"name": "r²SCAN, from the harmonic vibrations at Γ and the Born charges", "program": "dft", "known_error": "In our tests of r²SCAN on 200 measured infrared and Raman lines of 41 crystals, half of the frequencies were within 1.6% and nine in ten within 7%, soft ones worst, but no intensity was compared with a measurement."}, "notes": ["By symmetry, the optical modes are 4Ag + 3B1g + B2g + 4B3g, seen in Raman spectra alone; 5B1u + 5B2u + 3B3u, seen in infrared spectra alone; and 2Au, seen in neither.", "Only a few kinds of bond are examined in naming a mode's motion, so it may also stretch others.", "The lines are at their harmonic, transverse frequencies. Stability away from Γ wasn't calculated. Intensities are areas, averaged over directions and for a mole of the formula as it's written. A relative one has the largest as 100, and is null where symmetry forbids the line. Brackets give the direction of the field that is absorbed. Only the main shares of the kinetic energy are given.", "The values leave out spin–orbit coupling.", "The remaining notes are on the crystal's structure and ground state.", "r²SCAN puts Cu's and Ag's filled d levels too high, so such a compound's gap is typically 1 to 2 eV too narrow, and can close.", "With spin–orbit coupling a gap in r²SCAN is usually too narrow, so it needn't be nearer the real one than the gap without."], "caution": "Some of these results are doubtful; see the notes after them.", "values": {"infrared_active_lines": 13, "strongest_line_cm-1": 82, "its_intensity_km_per_mol": 403, "total_intensity_km_per_mol": 1436, "highest_polar_longitudinal_frequency_cm-1": 310, "lines": [{"frequency_cm-1": 7, "symmetry": "B1u (∥ c)", "relative_intensity": 31, "raman_active": false, "kinetic_energy": "Ag 58%, Bi 32%"}, {"frequency_cm-1": 32, "symmetry": "B1g", "relative_intensity": null, "raman_active": true, "kinetic_energy": "Bi 94%"}, {"frequency_cm-1": 34, "symmetry": "Au", "relative_intensity": null, "raman_active": false, "kinetic_energy": "Ag 100%"}, {"frequency_cm-1": 36, "symmetry": "B3u (∥ a)", "relative_intensity": 0, "raman_active": false, "kinetic_energy": "Ag 72%, Bi 25%"}, {"frequency_cm-1": 50, "symmetry": "B2u (∥ b)", "relative_intensity": 8, "raman_active": false, "kinetic_energy": "Ag 82%"}, {"frequency_cm-1": 66, "symmetry": "B1u (∥ c)", "relative_intensity": 27, "raman_active": false, "kinetic_energy": "Ag 55%, Cl 25%"}, {"frequency_cm-1": 67, "symmetry": "Ag", "relative_intensity": null, "raman_active": true, "kinetic_energy": "Bi 93%"}, {"frequency_cm-1": 81, "symmetry": "B3g", "relative_intensity": null, "raman_active": true, "kinetic_energy": "Bi 73%, Cl 24%"}, {"frequency_cm-1": 82, "symmetry": "B3u (∥ a)", "relative_intensity": 100, "raman_active": false, "kinetic_energy": "Cl 73%, Bi 22%"}, {"frequency_cm-1": 83, "symmetry": "B1u (∥ c)", "relative_intensity": 80, "raman_active": false, "kinetic_energy": "Cl 78%, Ag 19%"}, {"frequency_cm-1": 104, "symmetry": "Au", "relative_intensity": null, "raman_active": false, "kinetic_energy": "Cl 100%"}, {"frequency_cm-1": 110, "symmetry": "B1u (∥ c)", "relative_intensity": 2, "raman_active": false, "kinetic_energy": "Cl 69%, Ag 25%"}, {"frequency_cm-1": 123, "symmetry": "B3g", "relative_intensity": null, "raman_active": true, "kinetic_energy": "Cl 73%, Bi 24%"}, {"frequency_cm-1": 125, "symmetry": "B2u (∥ b)", "relative_intensity": 28, "raman_active": false, "kinetic_energy": "Cl 69%, Ag 17%"}, {"frequency_cm-1": 141, "symmetry": "B1g", "relative_intensity": null, "raman_active": true, "kinetic_energy": "Cl 99%"}, {"frequency_cm-1": 142, "symmetry": "B2g", "relative_intensity": null, "raman_active": true, "kinetic_energy": "Cl 100%"}, {"frequency_cm-1": 147, "symmetry": "Ag", "relative_intensity": null, "raman_active": true, "kinetic_energy": "Cl 96%"}, {"frequency_cm-1": 148, "symmetry": "B2u (∥ b)", "relative_intensity": 4, "raman_active": false, "kinetic_energy": "Ag 69%, Bi 26%"}, {"frequency_cm-1": 159, "symmetry": "B3g", "relative_intensity": null, "raman_active": true, "kinetic_energy": "Cl 96%"}, {"frequency_cm-1": 209, "symmetry": "Ag", "relative_intensity": null, "raman_active": true, "kinetic_energy": "Cl 99%"}, {"frequency_cm-1": 221, "symmetry": "B1g", "relative_intensity": null, "raman_active": true, "kinetic_energy": "S 95%"}, {"frequency_cm-1": 227, "symmetry": "B2u (∥ b)", "relative_intensity": 5, "raman_active": false, "kinetic_energy": "Cl 96%"}, {"frequency_cm-1": 230, "symmetry": "B3u (∥ a)", "relative_intensity": 58, "raman_active": false, "kinetic_energy": "S 88%"}, {"frequency_cm-1": 283, "symmetry": "Ag", "relative_intensity": null, "raman_active": true, "kinetic_energy": "S 89%"}, {"frequency_cm-1": 286, "symmetry": "B3g", "relative_intensity": null, "raman_active": true, "kinetic_energy": "S 93%", "motion": "stretches Ag–S"}, {"frequency_cm-1": 294, "symmetry": "B2u (∥ b)", "relative_intensity": 14, "raman_active": false, "kinetic_energy": "S 86%"}, {"frequency_cm-1": 310, "symmetry": "B1u (∥ c)", "relative_intensity": 0, "raman_active": false, "kinetic_energy": "S 81%, Ag 17%", "motion": "stretches Ag–S"}]}, "structure": {"cell": {"a": 4.022, "b": 13.846, "c": 8.741}, "sites": [["Ag", "4a", 0, 0, 0], ["Bi", "4c", 0, 0.2911, 0.25], ["S", "4c", 0, 0.9186, 0.25], ["Cl", "8f", 0, 0.3427, 0.5614]], "relaxed_in": "r²SCAN", "starting_structure": "a measured one from the Crystallography Open Database"}, "ground_state": {"method": "r²SCAN", "program": "dft", "energy_above_hull_meV_per_atom": 0, "magnetic_order": "none"}, "notes_on_the_results": {"notes": ["The Born charges, as means over directions and each element's atoms, are 1.08 for Ag, 4.57 for Bi, −1.70 for S and −1.97 for Cl. A line's dipole needn't follow from the mean Born charges, since their principal values run from 0.76 to 1.42 for Ag, from 2.83 to 5.60 for Bi, from −3.22 to −0.55 for S and from −2.83 to −1.37 for Cl.", "The polar mode at 7 cm⁻¹ is so soft that a small error in the forces would move it far.", "The lowest vibration at Γ, at 7 cm⁻¹, is too near zero to tell whether the crystal would distort."]}, "run_times": {"this_property": ["r²SCAN DFPT Γ-point phonons, permittivity and Born charges with their ground state (10 atoms, 120 k-points, further k-points of its own for the field's response): 61 s on 16 vCPUs (AMD EPYC).", "r²SCAN DFPT Γ-point phonons with their ground state (10 atoms, 400 k-points): 73 s on 16 vCPUs (AMD EPYC).", "Together these used 36 vCPU-minutes."]}}